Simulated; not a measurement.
{"formula": "K3Mg2PaSe6", "space_group": "C2/m", "property": "Bader charges", "method": {"name": "r²SCAN+rVV10, with Bader's analysis of the density", "program": "our DFT code", "known_error": "In our tests on over 100 crystals, our DFT code's and VASP's mean charges of an element differed by 0.01 e in the median, and by about 0.3 e at most, in perchlorates, where our DFT code's match a calculation with all the electrons."}, "notes": ["A Bader charge is not an oxidation state: in a salt it's usually smaller, and in an alloy it also counts how the atoms share the space.", "Our own script averages the atoms' charges, and gives any maximum of the density on a bond between two like atoms of a non-metal or metalloid to those atoms.", "The values leave out spin–orbit coupling.", "The remaining notes are on the crystal's structure and ground state.", "Few compounds of Pa have been made, so a missing competing phase is likelier than usual.", "The gap in r²SCAN+rVV10 is typically 20 to 30% too narrow, by our tests.", "With spin–orbit coupling a gap in r²SCAN+rVV10 is usually too narrow, so it needn't be nearer the real one than the gap without."], "values": {"mean_charges_e": {"K": 0.79, "Mg": 1.69, "Pa": 2.22, "Se": -1.33}, "mean_basin_volumes_Å3": {"K": 21.0, "Mg": 6.4, "Pa": 19.8, "Se": 37.7}}, "structure": {"cell": {"a": 7.012, "b": 12.148, "c": 7.912, "beta": 107.15}, "sites": [["K", "2a", 0, 0, 0], ["K", "4g", 0, 0.3317, 0], ["Mg", "4h", 0, 0.1665, 0.5], ["Pa", "2d", 0, 0.5, 0.5], ["Se", "4i", 0.2341, 0, 0.7014], ["Se", "8j", 0.2336, 0.3334, 0.7008]], "relaxed_in": "r²SCAN+rVV10", "starting_structure": "a calculated one from the Alexandria database"}, "ground_state": {"method": "r²SCAN+rVV10", "program": "our DFT code", "energy_above_hull_meV_per_atom": 0, "magnetic_order": "none"}, "run_times": {"this_property": ["Our DFT code, r²SCAN+rVV10 single point with Bader charges (12 atoms, 120 k-points): 16 s on 16 vCPUs (Intel Xeon)."]}}